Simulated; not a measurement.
{"formula": "C8H9NO3", "space_group": "P2_1", "property": "effective masses", "method": {"name": "r²SCAN+rVV10 without spin–orbit coupling or phonons, as the bare bands' conductivity masses, averaged over each edge's carriers at 300 K", "program": "The DFT code and BoltzTraP2 26.3.1", "known_error": "We have no test on crystals of molecules, whose masses depend strongly on the functional, and whose real carriers often hop as small polarons."}, "notes": ["A carrier's mass is the harmonic mean over directions.", "The distance to the next band is the least at one k-point, among the states within 0.1 eV of the edge.", "Coordinates of k are in the reciprocal axes of the conventional cell.", "The remaining notes are on the crystal's structure and ground state.", "In a crystal of molecules, the gap in r²SCAN+rVV10 was typically 35 to 45% narrower than by G₀W₀ in our tests."], "caution": "Some of these results are doubtful; see the notes after them.", "structure": {"cell": {"a": 4.731, "b": 9.934, "c": 8.197, "beta": 101.4}, "sites": [["C", "2a", 0.0079, 0, 0.056], ["C", "2a", 0.18, 0.1867, 0.6007], ["C", "2a", 0.2172, 0.4477, 0.0654], ["C", "2a", 0.2797, 0.0479, 0.5537], ["C", "2a", 0.3488, 0.9632, 0.712], ["C", "2a", 0.39, 0.2466, 0.7422], ["C", "2a", 0.4185, 0.5268, 0.1611], ["C", "2a", 0.4276, 0.6715, 0.1475], ["H", "2a", -0.0284, 0.1732, 0.6387], ["H", "2a", 0.1018, -0.0004, 0.4681], ["H", "2a", 0.1513, 0.9654, 0.764], ["H", "2a", 0.2243, 0.3393, 0.0824], ["H", "2a", 0.3002, 0.2914, 0.419], ["H", "2a", 0.231, 0.7868, 0.6307], ["H", "2a", 0.2818, 0.7191, 0.0447], ["H", "2a", 0.3907, 0.3555, 0.7535], ["H", "2a", 0.4527, 0.0633, 0.3611], ["O", "2a", 0.1223, 0.2727, 0.4605], ["O", "2a", 0.4165, 0.8283, 0.6821], ["O", "2a", 0.4743, 0.5584, 0.5192], ["N", "2a", 0.2011, 0.0407, 0.1532]], "relaxed_in": "r²SCAN+rVV10", "starting_structure": "a measured one from the Crystallography Open Database"}, "values": {"electron_mass_mₑ": 3.0, "electron_masses_by_direction_mₑ": {"at 4° from the normal to the bc plane": 2.2, "along b": 2.2, "at 4° from c": 11}, "electron_density_of_states_mass_mₑ": 3.0, "effective_density_of_conduction_states_at_300_K_per_cm3": 1.3e+20, "conduction_bottom_at": "zone-boundary point k = (0.5, 0, 0)", "distance_to_the_next_conduction_band_eV": 0.12, "hole_mass_mₑ": 2.7, "hole_masses_by_direction_mₑ": {"normal to the bc plane": 1.6, "along b": 2.5, "along c": 8.3}, "hole_density_of_states_mass_mₑ": 3.2, "effective_density_of_valence_states_at_300_K_per_cm3": 1.4e+20, "valence_top_at": "zone-boundary point k = (0.5, 0, −0.5)", "distance_to_the_next_valence_band_eV": 0.06}, "ground_state": {"method": "r²SCAN+rVV10", "program": "dft", "energy_above_hull_meV_per_atom": 275, "magnetic_order": "none"}, "notes_on_the_results": {"notes": ["HSE06 puts the valence top at zone-boundary point k = (0.5, 0, 0), so the holes' masses may differ from these.", "The remaining notes are on the crystal's structure and ground state.", "Its volume ends 6% smaller than in the measured structure from which it began. The calculation leaves out thermal and zero-point expansion."]}, "run_times": {"this_property": ["r²SCAN+rVV10 single point with band energies, 6 runs (42 atoms, 24 k-points): from 6 s (bands at 1 k-point) to 44 s (bands at 253 k-points) on 16 vCPUs (AMD EPYC), summing to 2.9 min.", "BoltzTraP2, band interpolation and Boltzmann transport (42 atoms, 4 bands, 427 irreducible k-points): 4 s on 4 vCPUs (Intel Xeon).", "Together these used 47 vCPU-minutes."]}}